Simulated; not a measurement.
{"property": "XPS core-level shifts at a defect", "host": "zinc-blende ZnSe", "formula": "ZnSe", "space_group": "F-43m", "defect": "a vacancy of Se next to a vacancy of Zn", "symbol": "v_Se–v_Zn(0)", "charge": 0, "series": ["Core-level shifts of the host's atoms around native defects in zinc-blende ZnSe"], "method": "Every value is calculated by DFT, and not measured, in the plane-wave PAW program VASP 6.6.1. The cell has 216 sites, on a lattice from r²SCAN in our DFT code, with one mean-value k-point, a cutoff of 320 eV, a finer grid for the density than usual and the PAW files Se_GW and Zn. The start is the lowest state of this charge in an earlier search of many sites, shapes and spins, in r²SCAN and HSE06. Its relaxation is in the meta-GGA r²SCAN, as a closed shell. That state's bonds, charges and core levels are used to choose at most three atoms, within 5.5 Å of the defect. On that structure, r²SCAN, the screened hybrid HSE06 and the GGA PBEsol give each one's binding energy as the difference of two total energies (ΔSCF), without and with a whole core hole. Its electron leaves the cell, the valence electrons relax, and the atoms and the other core electrons are held. The hole has no spin, and there is no spin–orbit coupling. Such an energy holds a constant of the PAW file, so only its shift is given, from a reference in the same supercell. Our own code aligns each cell with the perfect one by its far atoms' core levels, and takes out the potential of a charged defect's images, as Kumagai and Oba's point charges (Phys. Rev. B 89, 195205) in the crystal's calculated static permittivity. Bader charges are from critic2, with the smooth valence density summed in the whole density's basins, so they can differ from all-electron ones. The warm-ups start from neutral atoms' density, which in a charged cell draws a harmless warning from VASP's mixer (BRMIX).", "definitions": "A positive shift is to a higher binding energy. It's that between two peaks of one sample, with one Fermi level, in the limit of few defects. A defect that moves the Fermi level also moves all the peaks together, which isn't counted. A charged defect's own potential is counted, with no screening by free carriers or by a nearby defect of the other sign. The initial-state part is from the Kohn–Sham core level in the ground state, and the screening part is the rest, which is negative where the electrons screen the hole better than at the reference. The final state is the one that an SCF with a closed shell reached, and there are no satellites, widths or intensities. Few atoms lie beside a dilute defect, so a shift doesn't show that its peak could be seen. A small v is a vacancy.", "lab_check": "This method missed its lab check, whose mark was a mean miss of 25%. On 36 shifts of a host's atom with one or two known bonds changed, r²SCAN's mean miss was 0.63 eV, or 56% of the measured shifts' mean size (59% in HSE06 and 52% in PBEsol). Of the 34 that were measured at 0.3 eV or more, it gave 33 the right sign and 1 almost no shift, but it gave the smaller shift of Si–H in silicon the wrong sign. All are lines of O, C, Si, Ge or As, so no metal's line was checked, and none was measured at a lone defect in a bulk crystal. They are of the same bond at a surface, at an interface or in a film, where its strain, screening and charge differ. Our shift was too large in 13 of the 14 where our defect was charged (mostly O–H), and too small in 15 of the 22 where it was neutral. On 6 shifts between two forms of a guest, mostly in heavily doped or implanted samples, r²SCAN's mean miss was 2.55 eV (89%), with every sign right. Most of that miss is from two shifts in SiO₂ between forms of opposite charge, which it made about 2.5 times too large.", "known_error": "In our tests in r²SCAN, a cell about twice as large moved 35 shifts at 16 charged defects by a mean 0.02 eV (1.5% of their mean size) and at most 0.08, and 12 shifts at 6 neutral ones by a mean 0.04 eV (6%) and at most 0.15, at a deep defect in silicon. A cutoff of 600 eV with harder PAW files for the light elements moved 20 shifts by a mean 0.01 eV (0.7%). Like atoms' core levels in the perfect cells differ by up to 0.04 eV, and mostly by under 0.01, so a shift of under 0.1 eV means little. Searching 61 defects again, with three times the random moves, found a lower state at 7 of their 183 stable charges (4%).", "lines": [{"line": "Se 3d", "atom": "Se3", "which": "the Se whose bonds the defect changes most, or one of several such, which is on or near a site of its own, 2.3 Å from the nearest part of the defect", "neighbours_in_r²SCAN": "3 Zn at 2.38 to 2.40 Å", "Bader_charge_in_r²SCAN_e": -0.74, "against": "the line of Se in the perfect crystal", "shift_eV": {"r²SCAN": -0.76, "HSE06": -0.79, "PBEsol": -0.69}, "agreement_between_methods": "The three methods agree on the sign. They span 0.10 eV, or 13% of their mean size.", "parts_in_r²SCAN_eV": {"initial_state": -0.8, "screening": 0.04}, "alignment_and_images_included_in_r²SCAN_eV": -0.07, "reference_sites_in_r²SCAN": [{"neighbours": "4 Zn at 2.45 Å", "Bader_charge_e": -0.8}]}, {"line": "Zn 2p", "atom": "Zn4", "which": "the Zn whose bonds the defect changes most, or one of several such, which is on or near a site of its own, 3.0 Å from the nearest part of the defect", "neighbours_in_r²SCAN": "3 Se at 2.37 to 2.39 Å", "Bader_charge_in_r²SCAN_e": 0.77, "against": "the line of Zn in the perfect crystal", "shift_eV": {"r²SCAN": 0.66, "HSE06": 0.69, "PBEsol": 0.6}, "agreement_between_methods": "The three methods agree on the sign. They span 0.09 eV, or 14% of their mean size.", "parts_in_r²SCAN_eV": {"initial_state": 0.6, "screening": 0.06}, "alignment_and_images_included_in_r²SCAN_eV": -0.07, "reference_sites_in_r²SCAN": [{"neighbours": "4 Se at 2.45 Å", "Bader_charge_e": 0.8}]}, {"line": "Zn 2p", "atom": "Zn9", "which": "of the Zn at and around the defect, the one with the largest negative initial-state shift, which is on or near a site of its own, 3.9 Å from the nearest part of the defect", "neighbours_in_r²SCAN": "4 Se at 2.40 to 2.49 Å", "Bader_charge_in_r²SCAN_e": 0.79, "against": "the line of Zn in the perfect crystal", "shift_eV": {"r²SCAN": -0.33, "HSE06": -0.34, "PBEsol": -0.3}, "agreement_between_methods": "The three methods agree on the sign. They span 0.04 eV, or 12% of their mean size.", "parts_in_r²SCAN_eV": {"initial_state": -0.34, "screening": 0.01}, "alignment_and_images_included_in_r²SCAN_eV": -0.07, "reference_sites_in_r²SCAN": [{"neighbours": "4 Se at 2.45 Å", "Bader_charge_e": 0.8}]}], "structure_in_r²SCAN": {"shape": "A 4-fold site of Se is empty. A 4-fold site of Zn is empty. The two empty sites are 2.45 Å apart.", "largest_force_eV_per_Å": 0.01, "triplet_above_the_closed_shell_at_this_structure_and_k_point_eV": 2.3, "nearest_and_most_shifted_atoms": {"columns": "atom, x, y and z (Å from the defect's middle), Bader charge (e), and initial-state shift (eV; Se 3d and Zn 2p) from its own site in the perfect crystal, or for one of the defect's own atoms from its reference", "rows": ["Se1 2.009 2.009 0.618 -0.74 -0.80", "Se2 -0.618 2.010 -2.009 -0.74 -0.80", "Se3 2.010 -0.618 -2.009 -0.74 -0.80", "Zn4 -2.442 1.081 2.442 +0.77 +0.60", "Zn5 -2.442 -2.442 -1.080 +0.77 +0.60", "Zn6 1.081 -2.442 2.442 +0.77 +0.60", "Zn7 3.456 3.456 -0.640 +0.79 -0.34", "Zn8 0.641 3.456 -3.456 +0.79 -0.34", "Zn9 3.456 0.640 -3.456 +0.79 -0.34", "Zn10 0.828 -2.013 -3.529 +0.79 -0.23", "Zn11 -2.013 0.828 -3.529 +0.79 -0.23", "Zn12 0.828 3.529 2.013 +0.79 -0.23", "Zn13 -2.013 3.530 -0.828 +0.79 -0.23", "Zn14 3.530 -2.013 -0.828 +0.79 -0.23", "Zn15 3.530 0.828 2.013 +0.79 -0.23", "Se16 -3.546 -3.546 0.726 -0.80 +0.32"]}, "primitive_cell_Å": ["2.8333 -2.8333 0.0000", "-2.8333 0.0000 -2.8333", "2.8333 2.8333 0.0000"], "supercell_matrix": [[-3, 0, 3], [-3, 0, -3], [-3, -6, -3]], "nearest_image_Å": 17}, "run_times": ["r²SCAN relaxation in VASP, with core levels and a triplet's single point (214 atoms): 2,399 s on 16 vCPUs (Intel Xeon).", "r²SCAN relaxation of the perfect cell in VASP, with core levels (216 atoms): 1,270 s on 16 vCPUs (AMD EPYC).", "r²SCAN single point in VASP, and its Bader charges in critic2, 2 runs (214 to 216 atoms): 962 to 1,464 s each on 16 vCPUs (AMD EPYC, Intel Xeon).", "r²SCAN single points without a core hole and with each, in VASP, from a semilocal warm-up, 3 runs (214 to 216 atoms): 1,303 to 3,383 s each on 16 vCPUs (AMD EPYC, Intel Xeon).", "HSE06 single point without a core hole, in VASP, from a semilocal warm-up, 2 runs (214 to 216 atoms): 6,090 to 7,343 s each on 16 vCPUs (Intel Xeon).", "HSE06 single point with a core hole, in VASP, from a semilocal warm-up, 5 runs (214 to 216 atoms): 5,131 to 6,619 s each on 16 vCPUs (AMD EPYC, Intel Xeon).", "PBEsol single points without a core hole and with each, in VASP, from a semilocal warm-up, 3 runs (214 to 216 atoms): 960 to 2,019 s each on 16 vCPUs (AMD EPYC, Intel Xeon).", "PBEsol single point without a core hole, in VASP, from a semilocal warm-up (216 atoms): 450 s on 16 vCPUs (AMD EPYC)."]}